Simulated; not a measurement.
{"formula": "Hf7ZrO16", "space_group": "P-1", "property": "surface energy and band edges", "of": {"face": "(1 1 -3)", "termination": "4 O, with 4 O at 0.38 Å and 4 O at 0.57 Å beneath it as cut"}, "method": {"name": "r²SCAN on a slab", "program": "dft", "known_error": "In our r²SCAN tests on ten faces, ionisation energies were 0.8 eV too low on average and up to 1.7 (MgO and ZnO), and seven faces' affinities 0.4 eV off on average and up to 1.2; the surface energy is untested."}, "notes": ["The band edges are the crystal's own, and leave out the face's states in the gap.", "The cut breaks 12.5 Hf–O (2.04 to 2.24 Å) and 1.1 Zr–O (2.18 Å) bonds per nm², for the two new faces together.", "The slab is bare and stoichiometric. A learned potential (PET-OMat) chose its cut and starting positions, from which r²SCAN relaxed it, with its middle held. A reconstruction may have been missed.", "The values leave out spin–orbit coupling.", "The remaining notes are on the crystal's structure and ground state.", "The gap in r²SCAN is typically 20 to 30% too narrow, by our tests."], "structure": {"cell": {"a": 8.501, "b": 8.502, "c": 9.49, "alpha": 110.88, "beta": 108.04, "gamma": 104.81}, "sites": [["Hf", "2i", 0.1248, 0.1172, 0.284], ["Hf", "2i", 0.1249, 0.6171, 0.784], ["Hf", "2i", 0.1667, 0.4087, 0.0337], ["Hf", "2i", 0.166, 0.9085, 0.5341], ["Hf", "2i", 0.3331, 0.091, 0.9659], ["Hf", "2i", 0.3327, 0.59, 0.4655], ["Hf", "2i", 0.375, 0.3833, 0.7161], ["Zr", "2i", 0.3758, 0.8832, 0.2169], ["O", "2i", 0.0886, 0.1317, 0.887], ["O", "2i", 0.0887, 0.6315, 0.387], ["O", "2i", 0.1094, 0.6458, 0.0139], ["O", "2i", 0.1103, 0.1475, 0.5154], ["O", "2i", 0.1317, 0.345, 0.2349], ["O", "2i", 0.1318, 0.8452, 0.7348], ["O", "2i", 0.2442, 0.9525, 0.3635], ["O", "2i", 0.2447, 0.4518, 0.8629], ["O", "2i", 0.2551, 0.0494, 0.1371], ["O", "2i", 0.2552, 0.5479, 0.637], ["O", "2i", 0.3667, 0.1546, 0.7648], ["O", "2i", 0.3678, 0.6529, 0.2649], ["O", "2i", 0.3896, 0.3528, 0.4847], ["O", "2i", 0.3895, 0.8528, 0.9837], ["O", "2i", 0.4098, 0.8668, 0.612], ["O", "2i", 0.4113, 0.368, 0.1122]], "relaxed_in": "r²SCAN", "starting_structure": "an ordered model of a disordered alloy, made by putting other elements into a structure from the Materials Project or the Crystallography Open Database and relaxing it with the learned potential PET-OMat", "slab": {"atoms": 288, "thickness_A": 18.9, "surface_cell": {"a": 13.47, "b": 14.58, "gamma": 63.7}}}, "values": {"surface_energy_J_per_m2": 1.25, "ionisation_energy_eV": 7.2, "electron_affinity_eV": 2.71, "gap_at_face_eV": 4.12, "filled_surface_states_above_valence_top_eV": 0.37, "tensile_surface_stress_averaged_over_directions_N_per_m": 3.3, "outer_atoms_move_out_from_slab_middle_A": {"O": 0.0}}, "ground_state": {"method": "r²SCAN", "program": "dft", "energy_above_hull_meV_per_atom": 0, "magnetic_order": "none"}, "notes_on_the_results": {"notes": ["HSE06 wasn't run on this slab, and so gives no band edges, but it gives the crystal a gap of 5.59 eV."]}, "run_times": {"this_property": ["The learned potential PET-OMat, first guess at the structure, which DFT may not use (48 atoms): 8 s on 4 vCPUs (Intel Xeon).", "The learned potential PET-OMat, screening and relaxations of candidate slabs, 4 runs: from 1.8 min (at most 128 atoms, 1 face) to 7.6 min (at most 200 atoms, 7 faces) on 16 vCPUs (AMD EPYC), summing to 18 min.", "r²SCAN relaxation in a fixed cell, 9 runs (4 k-points, cell with vacuum): from 93 s (96 atoms, 8 steps) to 11 min (288 atoms, 6 steps) on 16 vCPUs (AMD EPYC), summing to 31 min.", "r²SCAN relaxation in a fixed cell (96 atoms, 4 k-points, cell with vacuum, 7 steps): 5 s on one H100 GPU.", "r²SCAN single point, 17 runs: from 25 s (48 atoms, 32 k-points) to 7.2 min (144 atoms, 9 k-points, cell with vacuum) on 16 vCPUs, summing to 36 min.", "r²SCAN single point, 2 runs (48 atoms, 36 k-points): 47 to 67 s each on 4 vCPUs.", "r²SCAN single point with band energies, 7 runs: from 13 s (48 atoms, 12 k-points, bands at 1 k-point) to 16 min (288 atoms, 4 k-points, bands at 14 k-points, cell with vacuum) on 16 vCPUs (AMD EPYC), summing to 38 min.", "HSE06 single point with band energies (48 atoms, 12 k-points, bands at 3 k-points): 66 s on 32 vCPUs (AMD EPYC).", "HSE06 single point, 2 runs (96 atoms, 4 k-points, cell with vacuum): 58 to 59 min each on 32 vCPUs (AMD EPYC).", "HSE06 single point, unfinished, 2 runs (96 atoms, 4 k-points, cell with vacuum): 5.4 h each on 32 vCPUs (AMD EPYC).", "Together these used 439 vCPU-hours and 5 s of an H100.", "These runs were for 5 cuts of its faces together."]}}